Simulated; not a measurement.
{"series": "A free film of a compound in the phase tetragonal (P4₂/nmc) with (112) faces, 8 layers of cations thick, in a 1×2 cell, at its crystal's own lattice, bare", "what_changes": "the compound", "about": "These values are gathered from the members' own records, and the series may have further members that aren't given here. A pair of members is compared in the methods that have both. The methods disagree on it if two put it in opposite orders, each by more than any stated margin, and it's otherwise too close to tell if one is within that margin. Signs are counted likewise. A percentage is null where the mean size is within the margin. Agreement between methods doesn't show that they're right.", "quantities": [{"quantity": "the mean surface energy of its two faces, in J/m²", "methods_and_checks": ["Single points, in VASP unless another code is named, on r²SCAN+rVV10 structures that the learned potential PET-MAD searched, at 0 K with static nuclei. One-shot HSE06 is HSE06's energy and levels on r²SCAN+rVV10's orbitals, without self-consistency. r²SCAN+rVV10's bare surface energies, as means over Wulff shapes, against 17 measured on oxides, nearly all by calorimetry on powders: 28% off on average (our mark is 25%), and 7 are too large in size; the changes between them are 79% off (mark 50%), and 37 of 49 go the right way. This missed our marks. The measurements disagree too: monoclinic ZrO2 has 3.45 J/m² by its heat of solution (Radha et al., 2009), and 1.93 by that of adsorbing water (Drazin and Castro, 2015). r²SCAN+rVV10's shifts of the outer atoms, against 18 from diffraction on TiO2, Al2O3, MgO and ZnO: 64% off on average (our mark is 40%), and 12 are too large in size; 16 of 18 have the right sign. This missed our marks. A search with twice the effort, from another seed, found a lower form, by over 0.02 J/m², in 0 of 40 bare films that keep their phase. The largest gain was 0.00 J/m², or 0% of their mean surface energy. The records give the forms so found, but a film with no such start may have missed as much."], "members": [{"member": "HfO2", "note": "A film that we count as having left this phase is 0.29 J/m² lower in r²SCAN+rVV10. Any faces with which it leaves its phase are passed over, so its faces needn't be those that it has at other thicknesses.", "r²SCAN+rVV10": 2.076, "r²SCAN": 1.803, "PBEsol": 1.685, "LDA": 1.931, "one-shot HSE06": 1.643}, {"member": "ZrO2", "note": "A film that we count as having left this phase is 0.11 J/m² lower in r²SCAN+rVV10. Any faces with which it leaves its phase are passed over, so its faces needn't be those that it has at other thicknesses.", "r²SCAN+rVV10": 1.912, "r²SCAN": 1.665, "PBEsol": 1.555, "LDA": 1.804, "one-shot HSE06": 1.535}, {"member": "Hf0.5Zr0.5O2", "note": "It has left its phase, as it was cut, and its middle fits the polar orthorhombic (Pca2₁) crystal."}], "agreement": {"margin": 0.02, "all methods": {"on_each_member's_sign": {"agree": 2, "disagree": 0}, "on_each_pair's_order": {"agree": 1, "disagree": 0}}, "r²SCAN against r²SCAN+rVV10": {"on_each_member's_sign": {"agree": 2, "disagree": 0}, "on_each_pair's_order": {"agree": 1, "disagree": 0}, "mean_difference": -0.26, "mean_absolute_difference_as_percent_of_the_mean_size": 13.0, "mean_absolute_difference_in_changes_between_members_as_percent_of_their_mean_size": 15.9}, "PBEsol against r²SCAN+rVV10": {"on_each_member's_sign": {"agree": 2, "disagree": 0}, "on_each_pair's_order": {"agree": 1, "disagree": 0}, "mean_difference": -0.374, "mean_absolute_difference_as_percent_of_the_mean_size": 18.8, "mean_absolute_difference_in_changes_between_members_as_percent_of_their_mean_size": 20.7}, "LDA against r²SCAN+rVV10": {"on_each_member's_sign": {"agree": 2, "disagree": 0}, "on_each_pair's_order": {"agree": 1, "disagree": 0}, "mean_difference": -0.126, "mean_absolute_difference_as_percent_of_the_mean_size": 6.3, "mean_absolute_difference_in_changes_between_members_as_percent_of_their_mean_size": 22.6}, "one-shot HSE06 against r²SCAN+rVV10": {"on_each_member's_sign": {"agree": 2, "disagree": 0}, "on_each_pair's_order": {"agree": 1, "disagree": 0}, "mean_difference": -0.405, "mean_absolute_difference_as_percent_of_the_mean_size": 20.3, "mean_absolute_difference_in_changes_between_members_as_percent_of_their_mean_size": 34.1}}}, {"quantity": "the film's energy over the compound's usual crystal, in meV per cation", "methods_and_checks": ["Single points, in VASP unless another code is named, on r²SCAN+rVV10 structures that the learned potential PET-MAD searched, at 0 K with static nuclei. One-shot HSE06 is HSE06's energy and levels on r²SCAN+rVV10's orbitals, without self-consistency. r²SCAN+rVV10's bare surface energies, as means over Wulff shapes, against 17 measured on oxides, nearly all by calorimetry on powders: 28% off on average (our mark is 25%), and 7 are too large in size; the changes between them are 79% off (mark 50%), and 37 of 49 go the right way. This missed our marks. The measurements disagree too: monoclinic ZrO2 has 3.45 J/m² by its heat of solution (Radha et al., 2009), and 1.93 by that of adsorbing water (Drazin and Castro, 2015). r²SCAN+rVV10's shifts of the outer atoms, against 18 from diffraction on TiO2, Al2O3, MgO and ZnO: 64% off on average (our mark is 40%), and 12 are too large in size; 16 of 18 have the right sign. This missed our marks. A search with twice the effort, from another seed, found a lower form, by over 0.02 J/m², in 0 of 40 bare films that keep their phase. The largest gain was 0.00 J/m², or 0% of their mean surface energy. The records give the forms so found, but a film with no such start may have missed as much."], "members": [{"member": "HfO2", "note": "A film that we count as having left this phase is 0.29 J/m² lower in r²SCAN+rVV10. Any faces with which it leaves its phase are passed over, so its faces needn't be those that it has at other thicknesses.", "r²SCAN+rVV10": 716.6, "r²SCAN": 659.1, "PBEsol": 612.9, "LDA": 662.4, "one-shot HSE06": 621.5}, {"member": "ZrO2", "note": "A film that we count as having left this phase is 0.11 J/m² lower in r²SCAN+rVV10. Any faces with which it leaves its phase are passed over, so its faces needn't be those that it has at other thicknesses.", "r²SCAN+rVV10": 612.7, "r²SCAN": 560.1, "PBEsol": 527.2, "LDA": 575.2, "one-shot HSE06": 539.6}, {"member": "Hf0.5Zr0.5O2", "note": "It has left its phase, as it was cut, and its middle fits the polar orthorhombic (Pca2₁) crystal.", "r²SCAN+rVV10": 602.2, "r²SCAN": 549.9, "PBEsol": 511.6, "LDA": 552.6, "one-shot HSE06": 523.5}], "agreement": {"margin": 3.0, "all methods": {"on_each_member's_sign": {"agree": 3, "disagree": 0}, "on_each_pair's_order": {"agree": 3, "disagree": 0}}, "r²SCAN against r²SCAN+rVV10": {"on_each_member's_sign": {"agree": 3, "disagree": 0}, "on_each_pair's_order": {"agree": 3, "disagree": 0}, "mean_difference": -54.1, "mean_absolute_difference_as_percent_of_the_mean_size": 8.4, "mean_absolute_difference_in_changes_between_members_as_percent_of_their_mean_size": 4.5}, "PBEsol against r²SCAN+rVV10": {"on_each_member's_sign": {"agree": 3, "disagree": 0}, "on_each_pair's_order": {"agree": 3, "disagree": 0}, "mean_difference": -93.3, "mean_absolute_difference_as_percent_of_the_mean_size": 14.5, "mean_absolute_difference_in_changes_between_members_as_percent_of_their_mean_size": 15.9}, "LDA against r²SCAN+rVV10": {"on_each_member's_sign": {"agree": 3, "disagree": 0}, "on_each_pair's_order": {"agree": 3, "disagree": 0}, "mean_difference": -47.1, "mean_absolute_difference_as_percent_of_the_mean_size": 7.3, "mean_absolute_difference_in_changes_between_members_as_percent_of_their_mean_size": 14.6}, "one-shot HSE06 against r²SCAN+rVV10": {"on_each_member's_sign": {"agree": 3, "disagree": 0}, "on_each_pair's_order": {"agree": 3, "disagree": 0}, "mean_difference": -82.3, "mean_absolute_difference_as_percent_of_the_mean_size": 12.8, "mean_absolute_difference_in_changes_between_members_as_percent_of_their_mean_size": 19.2}}}, {"quantity": "the film's gap, in eV", "methods_and_checks": ["Single points, in VASP unless another code is named, on r²SCAN+rVV10 structures that the learned potential PET-MAD searched, at 0 K with static nuclei. One-shot HSE06 is HSE06's energy and levels on r²SCAN+rVV10's orbitals, without self-consistency. The crystals' ionisation energies in HSE06, one-shot or self-consistent, against 9 from photoemission on oxides and GaN: 7% off on average (our mark is 10%), and 3 are too large in size; the changes between them are 71% off (mark 50%), and 24 of 27 go the right way. This missed our marks. A search with twice the effort, from another seed, found a lower form, by over 0.02 J/m², in 0 of 40 bare films that keep their phase. The largest gain was 0.00 J/m², or 0% of their mean surface energy. The records give the forms so found, but a film with no such start may have missed as much. One-shot gaps are wider than self-consistent ones by 10% in TiO2, 32% in CeO2, and within 5% of them in our other compounds that had both."], "members": [{"member": "HfO2", "note": "A film that we count as having left this phase is 0.29 J/m² lower in r²SCAN+rVV10. Any faces with which it leaves its phase are passed over, so its faces needn't be those that it has at other thicknesses.", "r²SCAN+rVV10": 4.12, "one-shot HSE06": 5.3}, {"member": "ZrO2", "note": "A film that we count as having left this phase is 0.11 J/m² lower in r²SCAN+rVV10. Any faces with which it leaves its phase are passed over, so its faces needn't be those that it has at other thicknesses.", "r²SCAN+rVV10": 3.66, "one-shot HSE06": 4.86}, {"member": "Hf0.5Zr0.5O2", "note": "It has left its phase, as it was cut, and its middle fits the polar orthorhombic (Pca2₁) crystal.", "r²SCAN+rVV10": 4.02, "one-shot HSE06": 5.21}], "agreement": {"margin": 0.05, "one-shot HSE06 against r²SCAN+rVV10": {"on_each_member's_sign": {"agree": 3, "disagree": 0}, "on_each_pair's_order": {"agree": 3, "disagree": 0}, "mean_difference": 1.19, "mean_absolute_difference_as_percent_of_the_mean_size": 30.3, "mean_absolute_difference_in_changes_between_members_as_percent_of_their_mean_size": 4.3}}}, {"quantity": "the crystal's ionisation energy through the film's faces, as their mean, in eV", "methods_and_checks": ["Single points, in VASP unless another code is named, on r²SCAN+rVV10 structures that the learned potential PET-MAD searched, at 0 K with static nuclei. One-shot HSE06 is HSE06's energy and levels on r²SCAN+rVV10's orbitals, without self-consistency. The crystals' ionisation energies in HSE06, one-shot or self-consistent, against 9 from photoemission on oxides and GaN: 7% off on average (our mark is 10%), and 3 are too large in size; the changes between them are 71% off (mark 50%), and 24 of 27 go the right way. This missed our marks. A search with twice the effort, from another seed, found a lower form, by over 0.02 J/m², in 0 of 40 bare films that keep their phase. The largest gain was 0.00 J/m², or 0% of their mean surface energy. The records give the forms so found, but a film with no such start may have missed as much. One-shot gaps are wider than self-consistent ones by 10% in TiO2, 32% in CeO2, and within 5% of them in our other compounds that had both."], "members": [{"member": "HfO2", "note": "A film that we count as having left this phase is 0.29 J/m² lower in r²SCAN+rVV10. Any faces with which it leaves its phase are passed over, so its faces needn't be those that it has at other thicknesses.", "r²SCAN+rVV10": 7.19, "one-shot HSE06": 7.91}, {"member": "ZrO2", "note": "A film that we count as having left this phase is 0.11 J/m² lower in r²SCAN+rVV10. Any faces with which it leaves its phase are passed over, so its faces needn't be those that it has at other thicknesses.", "r²SCAN+rVV10": 6.87, "one-shot HSE06": 7.59}, {"member": "Hf0.5Zr0.5O2", "note": "It has left its phase, as it was cut, and its middle fits the polar orthorhombic (Pca2₁) crystal."}], "agreement": {"margin": 0.05, "one-shot HSE06 against r²SCAN+rVV10": {"on_each_member's_sign": {"agree": 2, "disagree": 0}, "on_each_pair's_order": {"agree": 1, "disagree": 0}, "mean_difference": 0.72, "mean_absolute_difference_as_percent_of_the_mean_size": 10.2, "mean_absolute_difference_in_changes_between_members_as_percent_of_their_mean_size": 0.0}}}, {"quantity": "the mean surface stress, in N/m", "methods_and_checks": ["Single points, in VASP unless another code is named, on r²SCAN+rVV10 structures that the learned potential PET-MAD searched, at 0 K with static nuclei. One-shot HSE06 is HSE06's energy and levels on r²SCAN+rVV10's orbitals, without self-consistency. It hasn't been checked against measurements. A search with twice the effort, from another seed, found a lower form, by over 0.02 J/m², in 0 of 40 bare films that keep their phase. The largest gain was 0.00 J/m², or 0% of their mean surface energy. The records give the forms so found, but a film with no such start may have missed as much."], "members": [{"member": "HfO2", "note": "A film that we count as having left this phase is 0.29 J/m² lower in r²SCAN+rVV10. Any faces with which it leaves its phase are passed over, so its faces needn't be those that it has at other thicknesses.", "r²SCAN+rVV10": -0.37}, {"member": "ZrO2", "note": "A film that we count as having left this phase is 0.11 J/m² lower in r²SCAN+rVV10. Any faces with which it leaves its phase are passed over, so its faces needn't be those that it has at other thicknesses.", "r²SCAN+rVV10": 0.57}, {"member": "Hf0.5Zr0.5O2", "note": "It has left its phase, as it was cut, and its middle fits the polar orthorhombic (Pca2₁) crystal."}]}]}